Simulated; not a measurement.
{"formula": "LaScGe2", "space_group": "Pnma", "property": "optical response and colour of a metal", "method": {"name": "r²SCAN", "program": "dft", "known_error": "In our tests on 21 metals, its reflectance near 633 nm missed the measured one by 4 percentage points in the median, but by 19 to 28 in copper, TiN and AuAl₂, and in an earlier test by 38 in VN."}, "notes": ["The spectrum is that of independent particles, without local fields or spin–orbit coupling. The free electrons' damping isn't calculated, but taken as 0.1 eV. The transitions between bands are smeared by 0.1 eV, and their lifetimes, which would smooth peaks and dips, are left out.", "A reflectance is a flat surface's at normal incidence, and the colour is that of its mirror reflection in daylight. They and ε are means over polarisations. The film is free-standing and has that mean ε, and the sunlight is AM1.5G. The sphere is far smaller than the wavelength, and a value for a range is a mean over photon energy. The dip is the lowest clear local minimum from 390 to 750 nm, and its place is only rough.", "r²SCAN misplaces the f levels of La, so the transitions from or to them are unreliable.", "The lowest plasmon is taken as the first energy at which ε₁ rises through zero with an ε₂ under 2, or under 5 if that zero is sharp. The strongest peak of energy loss can lie far higher. Over 8 eV ε₁ often grazes zero, so the plasmon can be many eV wide, and another zero could have counted. Its energy hasn't been tested against measurement."], "structure": {"cell": {"a": 8.335, "b": 3.999, "c": 11.244}, "sites": [["La", "4c", 0.1294, 0.25, 0.1348], ["Sc", "4c", 0.4926, 0.25, 0.8917], ["Ge", "4c", 0.1669, 0.25, 0.8113], ["Ge", "4c", 0.2357, 0.25, 0.443]], "relaxed_in": "r²SCAN", "starting_structure": "a calculated one from the Alexandria database"}, "values": {"unscreened_plasma_energy_of_free_electrons_eV": 2.26, "least_unscreened_plasma_energy_over_polarisations_eV": 1.46, "polarisation_of_plasmon_and_onset": "along b", "lowest_plasmon_eV": 14.1, "interband_onset_eV": null, "reflectance_percent": {"450 nm": 46, "550 nm": 43, "633 nm": 41, "650 nm": 41}, "permittivity_at_633_nm": {"ε1": 8.2, "ε2": 13}, "dip_in_reflectance": {"wavelength_nm": 650, "reflectance_percent": 41}, "interband_ε2": {"0.5 eV": 47, "0.75 eV": 26, "1 eV": 22, "1.25 eV": 18, "1.5 eV": 15, "2 eV": 14, "3 eV": 17, "5 eV": 10}, "colour_CIELAB": {"L*": 71, "a*": 1, "b*": -3, "C*": 3}, "sunlight_absorbed_by_an_opaque_piece_percent": 53, "daylight_through_a_10_nm_film_percent": 30, "width_of_hyperbolic_range_eV": 0.0, "absorption_of_a_small_sphere_in_water_um2_per_um3": {"400 to 700 nm": 12, "700 to 1350 nm": 6.2}, "mean_interband_ε2_from_800_to_2500_nm": 23}, "ground_state": {"method": "r²SCAN", "program": "dft", "energy_above_hull_meV_per_atom": 78, "magnetic_order": "none"}, "notes_on_the_results": {"notes": ["The free electrons' plasma energy is 2.26 eV (1.7 along a, 3.2 along b and 1.5 along c). The plasmon is given for light polarised along b, where the crystal conducts best. That polarisation's ε₁ first rises through zero at 0.99 eV, but with an ε₂ of 21 that is too damped to count as a plasmon. The lowest zero that is sharp, or has little loss, is the plasmon at 14.10 eV.", "Up to 8 eV, the mean ε₂ of the transitions between bands has a local peak of 17 at 2.9 eV. For light polarised along b, the ε₂ of the transitions between bands is already over 1 at 0.3 eV, the lowest energy that is looked at, so no onset is given. A clear window, in which it stays under 1 just above the plasmon, is looked for only where the plasmon lies under 5 eV.", "At 633 nm, depending on the polarisation, it reflects 38% along a, 41% along b and 45% along c, a contrast of 8 points by the unrounded values.", "The absorption of a small sphere of it in water has no strong, clear peak between 0.5 and 5 eV, but rises to 52 μm² per μm³ by 5 eV. The sphere's plasmon needs ε₁ near −3.5 and a small ε₂.", "From 3.41 eV to 4.80 eV, ε₁ is negative for one polarisation and positive for another, and that is the widest of several such stretches. But to count as hyperbolic it has to be larger in size than ε₂ in both, and no such range is 0.05 eV wide. Within that stretch it comes nearest at 4.08 eV, where ε is 1.6 + 10i along a, −1.7 + 11i along b and 1.0 + 12i along c."]}, "run_times": {"this_property": ["r²SCAN single point with independent-particle optics (16 atoms, 168 k-points, 84-point k-mesh for the optics, 275 bands, k·p interpolation between the k-points): 53 s on 16 vCPUs (AMD EPYC)."]}}